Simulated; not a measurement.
{"formula": "LaRh6Ge3Si", "space_group": "P-6m2", "property": "orbital make-up of the electronic states", "method": {"name": "r²SCAN, with Löwdin's projections of the states", "program": "our DFT code", "known_error": "In our tests on 61 crystals, our DFT code and VASP agreed within 0.05 eV on a centre and 1 point on a share nine times in ten, but another choice of orbitals often changes a share by 10 to 60% of itself, and typically moves a centre by 0.1 eV, or by 0.3 for an early metal's d and 0.7 for a metal's p."}, "notes": ["Our DFT code projects the states on free atoms' orbitals, made orthogonal by Löwdin's method, and our own script averages over energy, so counts and shares are approximate.", "A shell's centre is the mean energy of the middle 80% of its filled states, over all its element's atoms, and its marks are the means around their 10% and 90% points. Its count includes its share of the bonds, so a formally empty shell has one too.", "Energies are from the Fermi level, and states are counted down to −12 eV, or −17 for La 5d, Ge 4s, Ge 4p and Si 3p. A shell may have gaps between its marks, so its centre is a mean and needn't be a level. Weight in a distant band can pull a mark far out, and the centre too.", "Densities of states are of both spins, and are converged to about 5%, except beside narrow peaks and in dips. Those at the Fermi level are averaged over about 0.1 eV, so beside a steep edge they take in its tail.", "The rest of the states lies in shells that aren't named, such as most elements' outer s, or in no orbital, as between the atoms. Most metals' empty p shells aren't projected on, so their neighbours' counts and shares take in part of that weight.", "The d shell of La is wide enough to take in part of the neighbours' states, so its weight in the filled states and at the Fermi level can be too high.", "The f shell of La is empty in the free atom, so its count is mixed in from other states, and its weight in the filled states and at the Fermi level depends much on the projection."], "structure": {"cell": {"a": 7.134, "c": 3.858}, "sites": [["La", "1a", 0, 0, 0], ["Rh", "3j", 0.5301, 0.4699, 0], ["Rh", "3k", 0.2041, 0.7959, 0.5], ["Ge", "3k", 0.7999, 0.2001, 0.5], ["Si", "1c", "1/3", "2/3", 0]], "relaxed_in": "r²SCAN", "starting_structure": "a calculated one from the Open Quantum Materials Database"}, "values": {"filled_shells": {"La 5d": {"electrons_per_atom": 2.2, "centre_eV": -3.05, "lower_mark_eV": -8.0, "upper_mark_eV": -0.7}, "La 4f": {"electrons_per_atom": 0.2, "centre_eV": -1.95, "lower_mark_eV": -5.0, "upper_mark_eV": -0.5}, "Rh 4d": {"electrons_per_atom": 8.4, "centre_eV": -2.74, "lower_mark_eV": -5.1, "upper_mark_eV": -1.0}, "Ge 4s": {"electrons_per_atom": 1.3, "centre_eV": -9.28, "lower_mark_eV": -11.3, "upper_mark_eV": -4.4}, "Ge 4p": {"electrons_per_atom": 2.7, "centre_eV": -3.93, "lower_mark_eV": -7.2, "upper_mark_eV": -1.3}, "Si 3p": {"electrons_per_atom": 2.6, "centre_eV": -4.63, "lower_mark_eV": -6.1, "upper_mark_eV": -1.7}}, "states_at_the_fermi_level_per_eV_per_atom": 0.35, "mean_states_per_eV_per_atom_in_ranges_from_the_fermi_level": {"−1.5 to 0 eV": 0.83, "−0.3 to 0 eV": 0.42, "0 to 0.3 eV": 0.29, "0 to 1.5 eV": 0.37}, "shares_at_the_fermi_level_percent": {"Rh 4d": 66, "Ge 4p": 11, "La 5d": 8, "Si 3p": 3, "Ge 4s": 3, "La 4f": 1, "the rest": 7}, "states_at_the_fermi_level_per_eV_per_atom_of_its_element": {"La 5d": 0.32, "La 4f": 0.047, "Rh 4d": 0.42, "Ge 4s": 0.039, "Ge 4p": 0.14, "Si 3p": 0.13}}, "ground_state": {"method": "r²SCAN", "program": "our DFT code", "energy_above_hull_meV_per_atom": 0, "magnetic_order": "none"}, "notes_on_the_results": {"notes": ["Within 1.5 eV of the Fermi level the density of states, per eV and atom and averaged over about 0.1 eV, is highest (1.76) at −1.45 eV. It stays above half of that from −2.63 to −0.93 eV, which reaches beyond those 1.5 eV. Within 1.5 eV of the Fermi level it is lowest (0.28) at +1.40 eV."]}, "run_times": {"this_property": ["Our DFT code, r²SCAN single point with density of states (11 atoms, 324 k-points, 2,057-point k-mesh for the density of states): 32 s on 16 vCPUs (AMD EPYC)."]}}